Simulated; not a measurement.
{"formula": "NaYbP2S6", "space_group": "P-1", "property": "a calculation that gave no result", "of": "relaxed structure and ground state", "method": {"name": "AM05", "program": "VASP 6.6.1", "in_general": "The crystal is relaxed with density functional theory in VASP, a plane-wave PAW code, using AM05, a GGA functional, with spin. DFT starts from a learned potential's guess (PET-MAD or PET-OMat) where that lies near the starting structure, and from the starting structure too where the guess goes far. A few collinear magnetic orders are tried wherever a moment survives, and the relaxation keeps the starting symmetry unless such an order lowers it. All this is at 0 K, for perfectly ordered crystals, without zero-point energy, spin–orbit coupling, a Hubbard U or long-range dispersion forces. VASP gives the energies, forces and stresses, and our own optimiser moves the atoms and the cell, with the stress corrected for the finite cutoff."}, "notes": ["Its times may leave out other runs that it had begun."], "structure": {"relaxed_in": null, "starting_structure": "a measured one from the Crystallography Open Database", "before_relaxation": {"space_group": "P-1", "cell": {"a": 6.824, "b": 7.037, "c": 9.107, "alpha": 87.17, "beta": 87.62, "gamma": 88.3}, "sites": [["Na", "2i", 0.0317, 0.1023, 0.2323], ["Yb", "2i", 0.4727, 0.6186, 0.2441], ["P", "2i", 0.15, 0.536, 0.5269], ["P", "2i", 0.4341, 0.8913, 0.9355], ["S", "2i", 0.153, 0.5268, 0.7489], ["S", "2i", 0.2023, 0.7959, 0.059], ["S", "2i", 0.2029, 0.7916, 0.4293], ["S", "2i", 0.3329, 0.3335, 0.4425], ["S", "2i", 0.3536, 0.3193, 0.0595], ["S", "2i", 0.3762, 0.0191, 0.7402]]}}, "notes_on_the_results": {"notes": ["The electrons settled in another state when the bands were calculated."]}, "run_times": {"this_calculation": ["VASP, AM05 single point, 22 runs: from 2.4 min (20 atoms, 12 k-points, spin-polarised, light settings) to 43 min (40 atoms, 32 k-points, spin-polarised, light settings) on 32 vCPUs, summing to 6.1 h.", "The learned potential PET-OMat, finite-difference Hessian to precondition DFT's relaxation, 4 runs: from 12 s (20 atoms) to 16 s (40 atoms) on 4 vCPUs (AMD EPYC), summing to 55 s.", "VASP, AM05 relaxation, 4 runs: from 14 min (20 atoms, 54 k-points, 5 steps) to 4.7 h (40 atoms, 32 k-points, spin-polarised, 8 steps) on 32 vCPUs, summing to 7.4 h.", "VASP, AM05 single point, unfinished (80 atoms, 16 k-points, spin-polarised, light settings): 10 h on 32 vCPUs (AMD EPYC).", "VASP, AM05 single point with band energies, 2 runs (20 atoms, 108 k-points, spin-polarised): 22 min (bands at 227 k-points) and 28 min (bands at 243 k-points) on 32 vCPUs.", "Together these used 777 vCPU-hours."]}}